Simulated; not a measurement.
{"title": "On LaF₃(0001), one La atom takes 1 OiPr in exchange for the surface's halide", "sort": "ligand exchange", "process": "A model of a step in thermal atomic layer etching. Materials and reagents are varied systematically, so this pair needn't be a known or workable etch.", "surface": "LaF₃(0001). The reacting atom is one of the top La atoms, chosen for its low coordination. It starts with 9 F as neighbours, of which no F is terminal.", "notation": "Each energy is that of its equation's right side less the left, so it's negative where energy is released. What isn't in square brackets is a gas. OiPr is isopropoxide.", "series": [{"series": "On fluorides and fluorinated surfaces, a metal atom takes 1 OiPr in exchange for the surface's halide", "what_changes": "the surface", "here": "LaF₃(0001)"}, {"series": "On LaF₃(0001), one La atom takes 1 of an anionic ligand in exchange for the surface's halide", "what_changes": "the ligand", "here": "OiPr"}, {"series": "On LaF₃(0001), one La atom takes one OiPr after another", "what_changes": "their number", "here": 1}], "method": {"slab": "The slab was cut from the crystal, at r²SCAN+rVV10's lattice, as a stoichiometric and nonpolar one whose ending the learned potential PET-MAD chose. Both its sides were relaxed in r²SCAN+rVV10 before its lowest atoms were held. For this record DFT relaxed all but the 24 held atoms of the slab's 108 (La₂₇F₈₁), in a periodic cell of 12.39 by 12.39 Å at 60° (1.33 nm²) that is 30 Å high.", "dft": "Plane-wave PAW DFT in our DFT code, with a cutoff of 570 eV (around which the plane waves fade out), the Γ point alone, Gaussian smearing of 0.02 eV and a dipole correction. Each gas is one molecule in a box, at the same cutoff. Structures were converged on r²SCAN+rVV10's own forces, to 0.03 eV/Å unless a doubt says otherwise, by our optimiser, in which a learned potential only chooses the next point. Each energy is then a single point with a search for lower electronic states, magnetic ones included. The values in HSE06-D3(BJ), rev-vdW-DF2, RPBE and ωB97M-V are such single points on r²SCAN+rVV10's structures, and not those methods' own minima or saddles. RPBE has no dispersion term, so can put a state that dispersion binds, as it does a large adsorbed molecule, far too high.", "search": "Each changed surface was searched with the potential PET-MAD-S 1.6, learned from r²SCAN without spin, with D3(BJ) added, in 144 to 480 relaxations from random starts, short hot dynamics, ligands placed anew and hops of anions. Only forms in which every ligand is whole and bonded to the reacting atom, and no other metal atom has moved by over 1.6 Å, were counted. Those counts include a deeper search, from new starts and with more moves of anions, for the surface without its La atom and 3 F. The vacancy was also searched without the limit on moves, which gained 0.1 eV at most. Molecules' shapes and spins were searched with the learned potential OrbMol-v2. DFT relaxed the lowest one or few of each, and its own lowest is given. A lower form may exist.", "crystal": "The bulk crystal is LaF₃ in the space group P-3c1, relaxed in r²SCAN+rVV10, with a 4×4×3 mesh of k-points."}, "known_errors": ["This sort missed our check against the temperatures at which chlorosilanes and TiCl₄ begin to etch fluoride powders, which tests only an order. Over 17 cases, the energy of an atom's whole removal from one flat face in r²SCAN+rVV10 put 28 of 38 like pairs (74%) in the measured order, where the mark was 75% and chance gives 50%. Those cases rest on seven slabs, and no other ligand or sort of surface was tested.", "A search with twice the effort and another seed led DFT to a form of one of the changed surfaces over 0.1 eV lower in 11 of 46 repeated cases (by up to 1.33 eV). Those repeats were made without any deeper search. On halides, slabs with 1.5 to 2.1 times the atoms changed 12 cases' energies by 0.076 eV on average (2.1% of their mean size), and by at most 0.22. VASP, on the same structures and where it found the same total moments, changed 26 cases' energies by 0.035 eV on average (1.3% of their mean size), and by at most 0.18. A finer k-mesh changed 24 cases' energies by 0.007 eV on average (0.2% of their mean size), and by at most 0.08.", "With two or more ligands on the atom, one search alone can miss a far lower form. ", "Molecules and crystals passed our check of the changes between like cases, against measured or tabulated enthalpies, which include the vibrations that these energies lack. r²SCAN+rVV10's mean errors, with their shares of the enthalpies' mean size, were 0.17 eV (5%) for 19 sublimations of halides, 0.10 eV (9%) for 13 gaseous dimers and adducts, 0.31 eV (33%) for 9 gas reactions that each exchange two to four F for Cl (half of it from InF₃ alone) and 0.33 eV (35%) for 4 reactions that form gaseous acetylacetonates. In the first two groups its values mostly lie above the enthalpies. On r²SCAN+rVV10's structures the four shares were 4, 8, 50 and 52% in HSE06-D3(BJ); 11, 10, 39 and 46% in rev-vdW-DF2; 43, 42, 41 and 53% in RPBE; 4, 5, 35 and 24% in ωB97M-V.", "Energies are electronic ones, extrapolated to no smearing, with no zero-point, thermal or entropy terms and no spin–orbit coupling. They hold for this slab and coverage, and the slab's size wasn't varied for this case.", "These are differences between minima. No barrier was calculated, nor any decomposition of the ligands, and each gas is the one written molecule, though some would condense or form larger ones."], "values": [{"quantity": "energy to take up the last ligand from its acid", "definition": "[the starting surface] + iPrOH → [the surface with 1 OiPr on its La atom and 1 F fewer] + HF", "eV": {"r²SCAN+rVV10": 0.37, "HSE06-D3(BJ)": 0.26, "rev-vdW-DF2": 0.36, "RPBE": 1.0, "ωB97M-V": 0.28}, "agreement": "The 4 methods with dispersion agree on the sign, and span 0.11 eV, or 30% of r²SCAN+rVV10's value. RPBE, without dispersion, has the same sign as r²SCAN+rVV10."}, {"quantity": "energy for the atom to leave with its ligands", "definition": "[the surface with 1 OiPr on its La atom and 1 F fewer] → [the surface without its La atom and 3 F] + LaF₂(OiPr)", "eV": {"r²SCAN+rVV10": 6.58, "HSE06-D3(BJ)": 6.19, "rev-vdW-DF2": 5.56, "RPBE": 2.71, "ωB97M-V": 6.85}, "agreement": "The 4 methods with dispersion agree on the sign, and span 1.29 eV, or 20% of r²SCAN+rVV10's value. RPBE, without dispersion, has the same sign as r²SCAN+rVV10."}, {"quantity": "energy for the atom to leave as its plain halide", "definition": "[the starting surface] → [the surface without its La atom and 3 F] + LaF₃", "eV": {"r²SCAN+rVV10": 6.3, "HSE06-D3(BJ)": 5.88, "rev-vdW-DF2": 5.32, "RPBE": 3.04, "ωB97M-V": 6.5}, "agreement": "The 4 methods with dispersion agree on the sign, and span 1.18 eV, or 19% of r²SCAN+rVV10's value. RPBE, without dispersion, has the same sign as r²SCAN+rVV10."}, {"quantity": "energy of the whole removal from this site", "definition": "[the starting surface] + iPrOH → [the surface without its La atom and 3 F] + LaF₂(OiPr) + HF", "eV": {"r²SCAN+rVV10": 6.94, "HSE06-D3(BJ)": 6.45, "rev-vdW-DF2": 5.92, "RPBE": 3.72, "ωB97M-V": 7.13}, "agreement": "The 4 methods with dispersion agree on the sign, and span 1.21 eV, or 17% of r²SCAN+rVV10's value. RPBE, without dispersion, has the same sign as r²SCAN+rVV10."}, {"quantity": "energy of the whole removal from the bulk crystal", "definition": "[one La atom's share of the bulk crystal] + iPrOH → LaF₂(OiPr) + HF", "eV": {"r²SCAN+rVV10": 5.21, "HSE06-D3(BJ)": 4.99, "rev-vdW-DF2": 4.53, "RPBE": 3.05, "ωB97M-V": 5.36}, "agreement": "The 4 methods with dispersion agree on the sign, and span 0.83 eV, or 16% of r²SCAN+rVV10's value. RPBE, without dispersion, has the same sign as r²SCAN+rVV10."}], "states": {"about": "All of these are r²SCAN+rVV10's, unless a key names another method. An atom's number is its place in the cell, and a bonded neighbour is any atom within about 1.3 times the sum of the covalent radii. A slab's gap and edges are those of the whole thin slab at its k-points, surface states and underside included, so they aren't the material's own. Where a molecule has no bound empty level, its LUMO is a state of its box. The dipole is the whole cell's, and is positive where its positive end is on top. Numbers differ from state to state. Positions are those of the reacting atom, its ligands and their bonded neighbours, or of the atoms around a vacancy, with the vacuum along +z.", "each": [{"state": "the starting surface", "formula": "La₂₇F₈₁", "bonded_neighbours_Å": {"La27": "9 F at 2.37 to 2.97"}, "bonds_that_tie_it_to_the_surface_Å": {"La27": [2.37, 2.41, 2.42, 2.43, 2.48, 2.49, 2.51, 2.59, 2.97]}, "bader_charges_e": {"La27": 2.39}, "gap_eV": {"r²SCAN+rVV10": 6.93, "HSE06-D3(BJ)": 9.03}, "band_edges_from_the_vacuum_eV": {"r²SCAN+rVV10": {"highest_filled": -8.97, "lowest_empty": -2.04}, "HSE06-D3(BJ)": {"highest_filled": -10.04, "lowest_empty": -1.01}}, "dipole_e_Å": 0.01, "positions_Å": "La27 4.07 2.27 14.47; F65 6.55 1.16 13.26; F75 4.26 2.13 12.07; F83 3.93 4.47 13.26; F84 1.91 1.52 13.26; F85 4.13 0.00 13.67; F86 2.06 3.58 15.10; F87 6.19 3.58 14.66; F98 5.65 0.96 15.67; F99 2.54 0.83 15.67"}, {"state": "the surface with 1 OiPr on its La atom and 1 F fewer", "formula": "La₂₇C₃H₇OF₈₀", "other_starts_relaxed_by_dft_lie_higher_by_eV": [0.0, 0.0, 0.0], "bonded_neighbours_Å": {"La27": "8 F at 2.43 to 2.65, O108 2.78"}, "bonds_that_tie_it_to_the_surface_Å": {"La27": [2.43, 2.44, 2.45, 2.45, 2.47, 2.49, 2.51, 2.65]}, "ligands'_bonds_to_metal_atoms_Å": ["OiPr: O108–La5 2.63, O108–La22 2.51, O108–La27 2.78"], "rise_from_its_starting_place_Å": 0.04, "bader_charges_e": {"La27": 2.38, "O108": -1.25, "sum over the ligands": -0.71}, "gap_eV": {"r²SCAN+rVV10": 5.19, "HSE06-D3(BJ)": 6.86}, "band_edges_from_the_vacuum_eV": {"r²SCAN+rVV10": {"highest_filled": -6.79, "lowest_empty": -1.6}, "HSE06-D3(BJ)": {"highest_filled": -7.56, "lowest_empty": -0.69}}, "dipole_e_Å": 0.34, "positions_Å": "La5 2.18 5.95 14.46; La22 6.24 6.01 14.48; La27 4.04 2.42 14.51; F75 4.31 2.16 12.09; F83 3.74 4.47 13.21; F84 1.88 1.49 13.29; F85 4.19 0.09 13.71; F86 1.90 3.58 15.11; F87 6.21 3.56 14.09; F97 5.91 1.24 15.56; F98 2.60 0.88 15.72; O108 4.30 4.94 15.66; C109 4.28 4.92 17.09; C110 5.58 5.48 17.65; C111 4.04 3.50 17.60; H112 3.45 5.56 17.45; H113 6.43 4.88 17.31; H114 5.72 6.52 17.36; H115 5.58 5.45 18.74; H116 3.10 3.09 17.23; H117 3.99 3.48 18.69; H118 4.87 2.85 17.31"}, {"state": "iPrOH", "formula": "C₃H₈O", "bonded_neighbours_Å": {"H1": "O2 0.96"}, "bader_charges_e": {"H1": 0.55, "O2": -1.11}}, {"state": "HF", "formula": "HF", "bonded_neighbours_Å": {"H1": "F2 0.92"}, "bader_charges_e": {"H1": 0.72, "F2": -0.72}}, {"state": "the surface without its La atom and 3 F", "formula": "La₂₆F₇₈", "other_starts_relaxed_by_dft_lie_higher_by_eV": [0.05, 0.15], "bonded_neighbours_Å": {"F82": "La15 2.37, La26 2.47, La14 2.67", "F73": "La25 2.37, La26 2.58, La24 2.66", "F81": "La5 2.45, La24 2.46, La22 2.61", "F94": "La7 2.43, La19 2.55, La25 2.61", "F84": "La19 2.33, La22 2.37", "F83": "La7 2.31, La14 2.42", "F95": "La14 2.32, La15 2.37", "La15": "8 F at 2.37 to 2.96"}, "gap_eV": {"r²SCAN+rVV10": 6.39, "HSE06-D3(BJ)": 8.53}, "dipole_e_Å": 0.2, "positions_Å": "La15 0.14 2.26 14.46; F73 4.30 2.24 11.92; F81 4.04 4.77 13.41; F82 2.01 1.29 13.35; F83 4.10 -0.75 15.29; F84 -5.83 3.83 15.07; F94 6.53 1.07 13.49; F95 1.17 0.60 15.81"}, {"state": "LaF₂(OiPr)", "formula": "LaC₃H₇OF₂", "bonded_neighbours_Å": {"La1": "F2 2.12, F3 2.12, O4 2.13"}, "bader_charges_e": {"La1": 2.19, "F2": -0.76, "F3": -0.76, "O4": -1.25}, "homo_lumo_gap_eV": {"r²SCAN+rVV10": 4.76, "HSE06-D3(BJ)": 5.27}, "positions_Å": "La1 6.62 8.36 9.72; F2 6.71 6.55 8.61; F3 7.53 8.21 11.63; O4 7.33 10.03 8.61; C5 7.97 11.01 7.83; C6 6.94 11.75 7.00; C7 9.04 10.37 6.96; H8 8.45 11.73 8.51; H9 6.17 12.19 7.64; H10 6.45 11.06 6.30; H11 7.40 12.55 6.42; H12 8.58 9.65 6.28; H13 9.77 9.85 7.58; H14 9.56 11.12 6.37"}, {"state": "LaF₃", "formula": "LaF₃", "bonded_neighbours_Å": {"La1": "F2 2.10, F3 2.10, F4 2.10"}, "bader_charges_e": {"La1": 2.24, "F4": -0.75}}]}, "run_times": ["r²SCAN+rVV10 relaxation in our DFT code, with the learned potential PET-MAD choosing the steps, 11 runs (104 to 118 atoms): 36 to 264 s each on 16 vCPUs (AMD EPYC, Intel Xeon).", "r²SCAN+rVV10 single point in our DFT code, with a search for lower electronic states, 11 runs (104 to 118 atoms): 54 to 200 s each on 16 vCPUs (AMD EPYC, AMD EPYC 9755, Intel Xeon).", "search for low forms with the learned potential PET-MAD and D3(BJ), 5 runs (104 to 118 atoms): 1,548 to 3,701 s each on 16 vCPUs (AMD EPYC, Intel Xeon).", "search for low forms with the learned potential PET-MAD and D3(BJ) (108 atoms): 1,878 s on 32 vCPUs (AMD EPYC).", "rev-vdW-DF2 single point in our DFT code, with a search for lower electronic states, 4 runs (104 to 118 atoms): 42 to 116 s each on 16 vCPUs (AMD EPYC).", "RPBE single point in our DFT code, with a search for lower electronic states, 4 runs (104 to 118 atoms): 34 to 106 s each on 16 vCPUs (AMD EPYC, Intel Xeon).", "HSE06-D3(BJ) single point in our DFT code, with a search for lower electronic states, 3 runs (104 to 118 atoms): 15 to 18 s each on one H100.", "ωB97M-V single point in our DFT code, with a search for lower electronic states, 3 runs (104 to 108 atoms): 33 to 36 s each on one H200.", "ωB97M-V single point in our DFT code, with a search for lower electronic states (118 atoms): 45 s on one H100.", "search for a molecule's low forms with the learned potential OrbMol-v2, 4 runs (2 to 14 atoms): 16 to 26 s each on 8 vCPUs (AMD EPYC).", "r²SCAN+rVV10 relaxation of a molecule in our DFT code, with the learned potential OrbMol-v2 choosing the steps, 4 runs (2 to 14 atoms): 12 to 35 s each on 16 vCPUs (AMD EPYC).", "r²SCAN+rVV10 single point of a molecule in our DFT code, with a search for lower electronic states, 4 runs (2 to 14 atoms): 30 to 219 s each on 8 vCPUs (AMD EPYC, Intel Xeon).", "rev-vdW-DF2 single point of a molecule in our DFT code, with a search for lower electronic states, 4 runs (2 to 14 atoms): 18 to 124 s each on 8 vCPUs (AMD EPYC, Intel Xeon).", "RPBE single point of a molecule in our DFT code, with a search for lower electronic states, 4 runs (2 to 14 atoms): 9 to 93 s each on 8 vCPUs (AMD EPYC, Intel Xeon).", "HSE06-D3(BJ) single point of a molecule in our DFT code, with a search for lower electronic states, 3 runs (2 to 12 atoms): 19 to 32 s each on 8 vCPUs (AMD EPYC).", "a run of our DFT code that needed more memory (12 atoms): 41 s on 8 vCPUs (AMD EPYC).", "ωB97M-V single point of a molecule in our DFT code, with a search for lower electronic states (12 atoms): 16 s on one H200.", "ωB97M-V single point of a molecule in our DFT code, with a search for lower electronic states, 2 runs (2 to 4 atoms): 66 to 84 s each on 8 vCPUs (AMD EPYC).", "HSE06-D3(BJ) single point of a molecule in our DFT code, with a search for lower electronic states (14 atoms): 54 s on 16 vCPUs (AMD EPYC).", "ωB97M-V single point of a molecule in our DFT code, with a search for lower electronic states (14 atoms): 440 s on 16 vCPUs (Intel Xeon).", "HSE06-D3(BJ) single point in our DFT code, with a search for lower electronic states (104 atoms): 16 s on one H200.", "r²SCAN+rVV10 single point of the bulk crystal in our DFT code, with a search for lower electronic states (24 atoms): 11 s on 16 vCPUs (AMD EPYC).", "rev-vdW-DF2 single point of the bulk crystal in our DFT code, with a search for lower electronic states (24 atoms): 9 s on 16 vCPUs (AMD EPYC).", "RPBE single point of the bulk crystal in our DFT code, with a search for lower electronic states (24 atoms): 9 s on 16 vCPUs (AMD EPYC).", "HSE06-D3(BJ) single point of the bulk crystal in our DFT code, with a search for lower electronic states (24 atoms): 364 s on 16 vCPUs (AMD EPYC).", "ωB97M-V single point of the bulk crystal in our DFT code, with a search for lower electronic states (24 atoms): 36 s on one H200."]}